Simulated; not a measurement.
{"formula": "C9H6CoN6O2", "space_group": "C2/m", "property": "Bader charges", "method": {"name": "r²SCAN+rVV10, with Bader's analysis of the density", "program": "our DFT code", "known_error": "In our tests on over 100 crystals, our DFT code's and VASP's mean charges of an element differed by 0.01 e in the median, and by about 0.3 e at most, in perchlorates, where our DFT code's match a calculation with all the electrons."}, "notes": ["Sites are numbered by element in the order of the structure's list, and are given only where an element's atoms differ by 0.05 e or more.", "A Bader charge is not an oxidation state: in a salt it's usually smaller, and in an alloy it also counts how the atoms share the space.", "Our own script averages the atoms' charges, and gives any maximum of the density on a bond between two like atoms of a non-metal or metalloid to those atoms.", "The remaining notes are on the crystal's structure and ground state.", "r²SCAN makes azides too stable beside N₂. So an azide can seem stable though the real one would release energy by giving off N₂.", "Without a U, the gap in r²SCAN+rVV10 of a compound with moments on an open d shell can be several times too narrow.", "r²SCAN+rVV10 can choose the wrong magnetic order, or give one to a crystal that really has none."], "caution": "The crystal's structure or ground state is in some doubt; see the notes after the results.", "structure": {"cell": {"a": 14.228, "b": 7.04, "c": 11.25, "beta": 117.32}, "sites": [["Co", "4e", 0.25, 0.25, 0], ["C", "4i", 0.1247, 0, 0.3659], ["C", "4i", 0.1312, 0, 0.6169], ["C", "4i", 0.1443, 0, 0.7567], ["C", "8j", 0.1238, 0.1719, 0.4267], ["C", "8j", 0.1272, 0.1705, 0.5517], ["C", "8j", 0.1454, 0.1535, 0.1788], ["O", "8j", 0.151, 0.1596, 0.811], ["N", "4i", 0.1324, 0, 0.244], ["N", "4i", 0.3393, 0, 0.0259], ["N", "4i", 0.4301, 0, 0.1082], ["N", "4i", 0.4827, 0, 0.8114], ["N", "8j", 0.1646, 0.0976, 0.0814], ["H", "8j", 0.12, 0.3055, 0.3773], ["H", "8j", 0.1272, 0.3027, 0.6012], ["H", "8j", 0.1389, 0.2993, 0.2028]], "relaxed_in": "r²SCAN+rVV10", "starting_structure": "a measured one from the Crystallography Open Database"}, "values": {"mean_charges_e": {"Co": 1.4, "C": 0.46, "O": -1.26, "N": -0.62, "H": 0.12}, "charges_of_unlike_sites_e": {"C1": 0.3, "C2": -0.02, "C3": 1.73, "C4": 0.0, "C5": -0.02, "C6": 1.07, "N1": -1.37, "N2": -0.41, "N3": -0.19, "N4": -0.13, "N5": -0.81, "H1": 0.09, "H2": 0.08, "H3": 0.19}, "mean_basin_volumes_Å3": {"Co": 9.0, "C": 9.5, "O": 15.7, "N": 13.3, "H": 5.9}}, "ground_state": {"method": "r²SCAN+rVV10", "program": "our DFT code", "energy_above_hull_meV_per_atom": 270, "magnetic_order": "ferromagnetic", "kind_of_order_is_decided_in_this_method": false}, "notes_on_the_results": {"notes": ["The basins leave out 4% of the cell, where the density is under 0.001 electrons per bohr³.", "The remaining notes are on the crystal's structure and ground state.", "The magnetic order is undecided, since the lowest states are too close to rank with confidence."]}, "run_times": {"this_property": ["Our DFT code, r²SCAN+rVV10 single point with Bader charges (48 atoms, 100 k-points, spin-polarised): 2.4 min on 16 vCPUs (AMD EPYC)."]}}